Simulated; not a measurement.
{"formula": "K2BaSnSb2", "space_group": "Pmc2_1", "property": "orbital make-up of the electronic states", "method": {"name": "r²SCAN+rVV10, with Löwdin's projections of the states", "program": "our DFT code", "known_error": "In our tests on 61 crystals, our DFT code and VASP agreed within 0.05 eV on a centre and 1 point on a share nine times in ten, but another choice of orbitals often changes a share by 10 to 60% of itself, and typically moves a centre by 0.1 eV, or by 0.3 for an early metal's d and 0.7 for a metal's p."}, "notes": ["Our DFT code projects the states on free atoms' orbitals, made orthogonal by Löwdin's method, and our own script averages over energy, so counts and shares are approximate.", "A shell's centre is the mean energy of the middle 80% of its filled states, over all its element's atoms, and its marks are the means around their 10% and 90% points. Its count includes its share of the bonds, so a formally empty shell has one too.", "Energies are from the valence-band top, and states are counted down to −17 eV. A shell may have gaps between its marks, so its centre is a mean and needn't be a level. Weight in a distant band can pull a mark far out, and the centre too.", "The shares of the highest filled and the lowest empty state are means over any states that are degenerate with them. Those within 0.3 eV can differ, since a flatter band nearby can outweigh that state.", "The rest of the states lies in shells that aren't named, such as most elements' outer s, or in no orbital, as between the atoms. Most metals' empty p shells aren't projected on, so their neighbours' counts and shares take in part of that weight.", "The empty d shell of Ba is projected on for the shares, and not for the counts.", "The d shell of Ba is wide enough to take in part of the neighbours' states, so its weight in the filled states can be too high.", "These states are calculated without spin–orbit coupling, which would split Ba 5p, Sb 5p and Sn 5p, and could mix or swap the make-up of the band edges.", "The remaining notes are on the crystal's structure and ground state.", "The ground state's two gaps alone don't show whether spin–orbit coupling has inverted the bands.", "With spin–orbit coupling a gap in r²SCAN+rVV10 is usually too narrow, unless the bands are inverted, so it needn't be nearer the real one than the gap without."], "caution": "The crystal's structure or ground state is in some doubt; see the notes after the results.", "values": {"filled_shells": {"K 3p": {"electrons_per_atom": 6.0, "centre_eV": -15.41, "lower_mark_eV": -15.5, "upper_mark_eV": -15.3}, "Ba 5p": {"electrons_per_atom": 6.0, "centre_eV": -13.7, "lower_mark_eV": -13.8, "upper_mark_eV": -13.4}, "Sn 5s": {"electrons_per_atom": 1.7, "centre_eV": -7.07, "lower_mark_eV": -9.8, "upper_mark_eV": -3.1}, "Sn 5p": {"electrons_per_atom": 2.7, "centre_eV": null, "lower_mark_eV": null, "upper_mark_eV": -1.0}, "Sb 5s": {"electrons_per_atom": 1.7, "centre_eV": -8.68, "lower_mark_eV": -9.8, "upper_mark_eV": -5.9}, "Sb 5p": {"electrons_per_atom": 4.3, "centre_eV": -1.72, "lower_mark_eV": -3.9, "upper_mark_eV": -0.6}}, "shares_within_0.3_eV_of_the_valence_band_top_percent": {"Sb 5p": 62, "Sn 5p": 16, "Ba 5d": 7, "Sn 5s": 7, "Sb 5s": 1, "the rest": 8}, "shares_within_0.3_eV_of_the_conduction_band_bottom_percent": {"Sn 5p": 37, "Sb 5p": 15, "Ba 5d": 12, "Sn 5s": 8, "Sb 5s": 8, "the rest": 20}, "shares_of_the_highest_filled_state_percent": {"Sb 5p": 57, "Sn 5p": 21, "Sn 5s": 8, "Ba 5d": 3, "Sb 5s": 1, "the rest": 9}, "shares_of_the_lowest_empty_state_percent": {"Sn 5p": 43, "Sb 5p": 10, "Ba 5d": 9, "Sb 5s": 9, "Sn 5s": 8, "the rest": 21}}, "structure": {"cell": {"a": 4.649, "b": 9.752, "c": 9.923}, "sites": [["K", "2a", 0, 0.1981, 0], ["K", "2b", 0.5, 0.084, 0.3232], ["Ba", "2a", 0, 0.439, 0.431], ["Sn", "2b", 0.5, 0.286, 0.7375], ["Sb", "2a", 0, 0.1396, 0.6066], ["Sb", "2b", 0.5, 0.4288, 0.1584]], "relaxed_in": "r²SCAN+rVV10", "starting_structure": "a calculated one, made by putting other elements into a structure from the Materials Project or the Crystallography Open Database and relaxing it with the learned potential PET-OMat"}, "ground_state": {"method": "r²SCAN+rVV10", "program": "our DFT code", "energy_above_hull_meV_per_atom": 24, "magnetic_order": "none"}, "notes_on_the_results": {"notes": ["Part of Sn 5p lies far down, among the s bands, which pull its lower mark down to −7.3 eV, and can pull its centre too, which comes out at −2.63 eV, so neither is given as a value.", "The highest energy at which K 3p holds most of the states is −15.27 eV, and the next band begins 1.40 eV above that. The highest energy at which Ba 5p holds most of the states is −13.52 eV, and the next band begins 3.40 eV above that.", "The remaining notes are on the crystal's structure and ground state.", "In r²SCAN+rVV10, a gap as narrow as this crystal's is often half the real one, or less."]}, "run_times": {"this_property": ["Our DFT code, r²SCAN+rVV10 single point with density of states, 2 runs (12 atoms, 63 k-points, 432-point k-mesh for the density of states): 71 to 98 s each on 16 vCPUs (Intel Xeon).", "Of these, the runs added for the analysis of the shells (methods run: r²SCAN+rVV10) used 19 vCPU-minutes.", "Of these, the runs added for the analysis of the band edges (methods run: r²SCAN+rVV10) used 26 vCPU-minutes.", "A calculation may also rest on runs that weren't added for it."]}}